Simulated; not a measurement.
{"material": "amorphous Si₀.₇Zr₀.₃O₂ on 4H-SiC", "family": "amorphous insulators on GaN and silicon carbide", "design": {"channel": "4H-SiC", "host": "Si", "guest": "Zr", "share": 0.3, "nitrogen": 0}, "what": "one periodic stack of amorphous Si₀.₇Zr₀.₃O₂ and 4H-SiC(0001), with two interfaces", "formula": "Zr10C120H24O80Si144", "method": "Quenched from the melt with the learned potential PET-MAD, and partly relaxed in r²SCAN with the channel's inner planes held. The barriers use this stack's line-up, HSE06 edges for the channel, and dielectric-dependent PBE0 edges for the vibrating glass. The channel is two mirrored halves, whose backs are capped with hydrogen and face each other across a gap.", "check_against_measurements": {"summary": "Barriers for holes were compared with 18 photoemission values from three groups, mostly of simple oxides on GaN. A change of insulator within one group's values was 0.63 eV off, against 1.03 eV for predicting no change, but among the metal oxides alone it was hardly better than predicting no change. Barriers for electrons failed the same check (1.6 eV off, no better than no change), and oxynitrides, the interface's own dipole and the other properties are unchecked.", "properties": {"barrier for holes": {"bar": "missed, with an error in a change of 0.63 eV, where 0.5 was allowed and predicting no change gives 1.03", "least_change_taken_as_resolved": "0.65 eV"}}, "failed": {"barrier for electrons": "an error in a change of 1.63 eV, against a bar of 0.50 and 1.60 for predicting no change"}}, "known_limit": "Against 12 measured cases on GaN and SiC, ten of this method's conduction edges were within about 0.8 eV, as often high as low. MgO's was about 3 eV too low, and that of an oxide of Al and Ti 1.5 eV too high. So a change in the barrier for electrons between insulators was no better than predicting none.", "caveats": ["By our own rule, a cell is partly crystallised if its cations' strongest Bragg peak is over half a perfect crystal's. Glassy ones have 0.15 to 0.4 of it, and some lie between.", "The hybrid's gaps of these glasses can miss those of real films by about 2 eV either way. Silica's is 9.9 eV against a measured 8.9 (Afanas'ev and Stesmans, 2000), and MgO's barriers on GaN are 2.3 eV for holes and 0.1 for electrons, against a measured 1.2 and 2.8 (Supardan and colleagues, 2019)."], "against_photoemission": "This very pair wasn't compared. In the check's SiO₂ on 4H-SiC, the insulator's conduction edge over the channel's valence edge is 0.13 eV above one group's measured value, and the barrier for holes is 0.88 eV above one group's measured value. This design may miss by another amount.", "quench_ps": 13.8, "partly_crystallised": false, "strongest_bragg_peak_of_the_cations": 0.41, "barriers_ev": {"electrons": 1.921, "holes": 3.133}, "r2scan_gap_at_one_k_point_ev": 2.548, "largest_force_left_ev_angstrom": 0.068, "structure_from_learned_potential": {"lattice_angstrom": [[9.228, 5.328, 0.0], [-9.228, 5.328, 0.0], [0.0, 0.0, 45.799]], "sites_fractional": [["Si", 0.9944, 0.5006, 0.5996], ["Si", 0.1676, 0.8352, 0.599], ["Si", 0.0034, 0.0031, 0.5984], ["Si", 0.1732, 0.3384, 0.5972], ["Si", 0.3369, 0.668, 0.5976], ["Si", 0.3322, 0.1671, 0.5988], ["Si", 0.5063, 0.5026, 0.5988], ["Si", 0.665, 0.8363, 0.5975], ["Si", 0.4994, 0.999, 0.5972], ["Si", 0.6681, 0.331, 0.597], ["Si", 0.833, 0.6725, 0.5967], ["Si", 0.8386, 0.1661, 0.6001], ["C", 0.1658, 0.6655, 0.5864], ["C", 0.3339, 0.0012, 0.5846], ["C", 0.1681, 0.1691, 0.5841], ["C", 0.3404, 0.504, 0.5843], ["C", 0.4996, 0.8342, 0.583], ["C", 0.501, 0.3334, 0.5853], ["C", 0.666, 0.6699, 0.5839], ["C", 0.835, 0.0006, 0.5853], ["C", 0.6702, 0.1647, 0.585], ["C", 0.832, 0.5025, 0.5842], ["C", 0.0022, 0.8356, 0.5844], ["C", 0.0009, 0.3357, 0.5859], ["Si", 0.1662, 0.6663, 0.544], ["Si", 0.3332, 0.0001, 0.5435], ["Si", 0.1668, 0.1668, 0.5433], ["Si", 0.3352, 0.501, 0.5432], ["Si", 0.4998, 0.8333, 0.5427], ["Si", 0.4997, 0.3333, 0.5436], ["Si", 0.666, 0.6671, 0.543], ["Si", 0.8336, 0.0004, 0.5436], ["Si", 0.6676, 0.1659, 0.5435], ["Si", 0.8333, 0.5005, 0.5432], ["Si", 0.0006, 0.8339, 0.5433], ["Si", 0.9996, 0.3336, 0.5439], ["C", 0.1667, 0.5, 0.5298], ["C", 0.3333, 0.8333, 0.5298], ["C", 0.1667, 1.0, 0.5298], ["C", 0.3333, 0.3333, 0.5298], ["C", 0.5, 0.6667, 0.5298], ["C", 0.5, 0.1667, 0.5298], ["C", 0.6667, 0.5, 0.5298], ["C", 0.8333, 0.8333, 0.5298], ["C", 0.6667, 1.0, 0.5298], ["C", 0.8333, 0.3333, 0.5298], ["C", 0.0, 0.6667, 0.5298], ["C", 0.0, 0.1667, 0.5298], ["Si", 0.1667, 0.5, 0.4884], ["Si", 0.3333, 0.8333, 0.4884], ["Si", 0.1667, 1.0, 0.4884], ["Si", 0.3333, 0.3333, 0.4884], ["Si", 0.5, 0.6667, 0.4884], ["Si", 0.5, 0.1667, 0.4884], ["Si", 0.6667, 0.5, 0.4884], ["Si", 0.8333, 0.8333, 0.4884], ["Si", 0.6667, 1.0, 0.4884], ["Si", 0.8333, 0.3333, 0.4884], ["Si", 0.0, 0.6667, 0.4884], ["Si", 0.0, 0.1667, 0.4884], ["C", 0.1667, 0.6667, 0.4746], ["C", 0.3333, 0.0, 0.4746], ["C", 0.1667, 0.1667, 0.4746], ["C", 0.3333, 0.5, 0.4746], ["C", 0.5, 0.8333, 0.4746], ["C", 0.5, 0.3333, 0.4746], ["C", 0.6667, 0.6667, 0.4746], ["C", 0.8333, 0.0, 0.4746], ["C", 0.6667, 0.1667, 0.4746], ["C", 0.8333, 0.5, 0.4746], ["C", 0.0, 0.8333, 0.4746], ["C", 0.0, 0.3333, 0.4746], ["Si", 0.1667, 0.6667, 0.4334], ["Si", 0.3333, 0.0, 0.4334], ["Si", 0.1667, 0.1667, 0.4334], ["Si", 0.3333, 0.5, 0.4334], ["Si", 0.5, 0.8333, 0.4334], ["Si", 0.5, 0.3333, 0.4334], ["Si", 0.6667, 0.6667, 0.4334], ["Si", 0.8333, 0.0, 0.4334], ["Si", 0.6667, 0.1667, 0.4334], ["Si", 0.8333, 0.5, 0.4334], ["Si", 0.0, 0.8333, 0.4334], ["Si", 0.0, 0.3333, 0.4334], ["C", 1.0, 0.5, 0.4198], ["C", 0.1667, 0.8333, 0.4198], ["C", 0.0, 0.0, 0.4198], ["C", 0.1667, 0.3333, 0.4198], ["C", 0.3333, 0.6667, 0.4198], ["C", 0.3333, 0.1667, 0.4198], ["C", 0.5, 0.5, 0.4198], ["C", 0.6667, 0.8333, 0.4198], ["C", 0.5, 1.0, 0.4198], ["C", 0.6667, 0.3333, 0.4198], ["C", 0.8333, 0.6667, 0.4198], ["C", 0.8333, 0.1667, 0.4198], ["Si", 1.0, 0.5, 0.3785], ["Si", 0.1667, 0.8333, 0.3785], ["Si", 0.0, 0.0, 0.3785], ["Si", 0.1667, 0.3333, 0.3785], ["Si", 0.3333, 0.6667, 0.3785], ["Si", 0.3333, 0.1667, 0.3785], ["Si", 0.5, 0.5, 0.3785], ["Si", 0.6667, 0.8333, 0.3785], ["Si", 0.5, 1.0, 0.3785], ["Si", 0.6667, 0.3333, 0.3785], ["Si", 0.8333, 0.6667, 0.3785], ["Si", 0.8333, 0.1667, 0.3785], ["C", 0.1667, 0.6667, 0.3647], ["C", 0.3333, 0.0, 0.3647], ["C", 0.1667, 0.1667, 0.3647], ["C", 0.3333, 0.5, 0.3647], ["C", 0.5, 0.8333, 0.3647], ["C", 0.5, 0.3333, 0.3647], ["C", 0.6667, 0.6667, 0.3647], ["C", 0.8333, 0.0, 0.3647], ["C", 0.6667, 0.1667, 0.3647], ["C", 0.8333, 0.5, 0.3647], ["C", 0.0, 0.8333, 0.3647], ["C", 0.0, 0.3333, 0.3647], ["H", 0.1667, 0.6667, 0.3413], ["H", 0.3333, 0.0, 0.3413], ["H", 0.1667, 0.1667, 0.3413], ["H", 0.3333, 0.5, 0.3413], ["H", 0.5, 0.8333, 0.3413], ["H", 0.5, 0.3333, 0.3413], ["H", 0.6667, 0.6667, 0.3413], ["H", 0.8333, 0.0, 0.3413], ["H", 0.6667, 0.1667, 0.3413], ["H", 0.8333, 0.5, 0.3413], ["H", 0.0, 0.8333, 0.3413], ["H", 0.0, 0.3333, 0.3413], ["Si", 0.9988, 0.5016, 0.0008], ["Si", 0.1652, 0.8381, 0.9984], ["Si", 0.9885, 0.9944, 0.9972], ["Si", 0.1651, 0.3356, 0.0007], ["Si", 0.3321, 0.6694, 0.9994], ["Si", 0.3316, 0.1732, 0.9992], ["Si", 0.5042, 0.5082, 0.9992], ["Si", 0.6624, 0.8401, 0.0015], ["Si", 0.496, 0.9985, 0.9987], ["Si", 0.6634, 0.3327, 0.0003], ["Si", 0.8298, 0.6663, 0.0014], ["Si", 0.8351, 0.171, 0.0001], ["C", 0.1649, 0.6704, 0.0128], ["C", 0.3319, 0.0046, 0.0124], ["C", 0.1596, 0.1639, 0.012], ["C", 0.334, 0.5016, 0.0128], ["C", 0.4949, 0.8345, 0.0149], ["C", 0.4991, 0.338, 0.0134], ["C", 0.6662, 0.6721, 0.0144], ["C", 0.8326, 0.0039, 0.0137], ["C", 0.6649, 0.1661, 0.0128], ["C", 0.8312, 0.4996, 0.0139], ["C", 0.9977, 0.8347, 0.0128], ["C", 0.9999, 0.3364, 0.015], ["Si", 0.1666, 0.6678, 0.0545], ["Si", 0.3331, 0.0007, 0.0543], ["Si", 0.1647, 0.1654, 0.0542], ["Si", 0.3339, 0.5005, 0.0546], ["Si", 0.4989, 0.8336, 0.0552], ["Si", 0.4997, 0.3342, 0.0548], ["Si", 0.6662, 0.6674, 0.0552], ["Si", 0.8339, 0.001, 0.0549], ["Si", 0.6663, 0.1661, 0.0545], ["Si", 0.833, 0.4996, 0.0551], ["Si", 1.0, 0.8342, 0.0545], ["Si", 0.9999, 0.3337, 0.0555], ["C", 0.1667, 0.5, 0.0686], ["C", 0.3333, 0.8333, 0.0686], ["C", 0.1667, 1.0, 0.0686], ["C", 0.3333, 0.3333, 0.0686], ["C", 0.5, 0.6667, 0.0686], ["C", 0.5, 0.1667, 0.0686], ["C", 0.6667, 0.5, 0.0686], ["C", 0.8333, 0.8333, 0.0686], ["C", 0.6667, 1.0, 0.0686], ["C", 0.8333, 0.3333, 0.0686], ["C", 0.0, 0.6667, 0.0686], ["C", 0.0, 0.1667, 0.0686], ["Si", 0.1667, 0.5, 0.11], ["Si", 0.3333, 0.8333, 0.11], ["Si", 0.1667, 1.0, 0.11], ["Si", 0.3333, 0.3333, 0.11], ["Si", 0.5, 0.6667, 0.11], ["Si", 0.5, 0.1667, 0.11], ["Si", 0.6667, 0.5, 0.11], ["Si", 0.8333, 0.8333, 0.11], ["Si", 0.6667, 1.0, 0.11], ["Si", 0.8333, 0.3333, 0.11], ["Si", 0.0, 0.6667, 0.11], ["Si", 0.0, 0.1667, 0.11], ["C", 0.1667, 0.6667, 0.1237], ["C", 0.3333, 0.0, 0.1237], ["C", 0.1667, 0.1667, 0.1237], ["C", 0.3333, 0.5, 0.1237], ["C", 0.5, 0.8333, 0.1237], ["C", 0.5, 0.3333, 0.1237], ["C", 0.6667, 0.6667, 0.1237], ["C", 0.8333, 0.0, 0.1237], ["C", 0.6667, 0.1667, 0.1237], ["C", 0.8333, 0.5, 0.1237], ["C", 0.0, 0.8333, 0.1237], ["C", 0.0, 0.3333, 0.1237], ["Si", 0.1667, 0.6667, 0.1649], ["Si", 0.3333, 0.0, 0.1649], ["Si", 0.1667, 0.1667, 0.1649], ["Si", 0.3333, 0.5, 0.1649], ["Si", 0.5, 0.8333, 0.1649], ["Si", 0.5, 0.3333, 0.1649], ["Si", 0.6667, 0.6667, 0.1649], ["Si", 0.8333, 0.0, 0.1649], ["Si", 0.6667, 0.1667, 0.1649], ["Si", 0.8333, 0.5, 0.1649], ["Si", 0.0, 0.8333, 0.1649], ["Si", 0.0, 0.3333, 0.1649], ["C", 1.0, 0.5, 0.1786], ["C", 0.1667, 0.8333, 0.1786], ["C", 0.0, 0.0, 0.1786], ["C", 0.1667, 0.3333, 0.1786], ["C", 0.3333, 0.6667, 0.1786], ["C", 0.3333, 0.1667, 0.1786], ["C", 0.5, 0.5, 0.1786], ["C", 0.6667, 0.8333, 0.1786], ["C", 0.5, 1.0, 0.1786], ["C", 0.6667, 0.3333, 0.1786], ["C", 0.8333, 0.6667, 0.1786], ["C", 0.8333, 0.1667, 0.1786], ["Si", 1.0, 0.5, 0.2199], ["Si", 0.1667, 0.8333, 0.2199], ["Si", 0.0, 0.0, 0.2199], ["Si", 0.1667, 0.3333, 0.2199], ["Si", 0.3333, 0.6667, 0.2199], ["Si", 0.3333, 0.1667, 0.2199], ["Si", 0.5, 0.5, 0.2199], ["Si", 0.6667, 0.8333, 0.2199], ["Si", 0.5, 1.0, 0.2199], ["Si", 0.6667, 0.3333, 0.2199], ["Si", 0.8333, 0.6667, 0.2199], ["Si", 0.8333, 0.1667, 0.2199], ["C", 0.1667, 0.6667, 0.2337], ["C", 0.3333, 0.0, 0.2337], ["C", 0.1667, 0.1667, 0.2337], ["C", 0.3333, 0.5, 0.2337], ["C", 0.5, 0.8333, 0.2337], ["C", 0.5, 0.3333, 0.2337], ["C", 0.6667, 0.6667, 0.2337], ["C", 0.8333, 0.0, 0.2337], ["C", 0.6667, 0.1667, 0.2337], ["C", 0.8333, 0.5, 0.2337], ["C", 0.0, 0.8333, 0.2337], ["C", 0.0, 0.3333, 0.2337], ["H", 0.1667, 0.6667, 0.257], ["H", 0.3333, 0.0, 0.257], ["H", 0.1667, 0.1667, 0.257], ["H", 0.3333, 0.5, 0.257], ["H", 0.5, 0.8333, 0.257], ["H", 0.5, 0.3333, 0.257], ["H", 0.6667, 0.6667, 0.257], ["H", 0.8333, 0.0, 0.257], ["H", 0.6667, 0.1667, 0.257], ["H", 0.8333, 0.5, 0.257], ["H", 0.0, 0.8333, 0.257], ["H", 0.0, 0.3333, 0.257], ["O", 0.0289, 0.36, 0.9168], ["Si", 0.656, 0.2068, 0.8137], ["Si", 0.7536, 0.5928, 0.7541], ["O", 0.1499, 0.3421, 0.9648], ["Zr", 0.0035, 0.4573, 0.8388], ["O", 0.8131, 0.0642, 0.6943], ["Si", 0.8869, 0.8892, 0.9298], ["O", 0.4883, 0.8387, 0.6817], ["O", 0.8232, 0.3172, 0.8187], ["O", 0.1079, 0.3623, 0.8583], ["O", 0.3703, 0.4947, 0.8492], ["O", 0.0487, 0.583, 0.8051], ["O", 0.7164, 0.753, 0.9261], ["Si", 0.8962, 0.2019, 0.6705], ["O", 0.2386, 0.987, 0.7569], ["O", 0.5261, 0.937, 0.9019], ["O", 0.6797, 0.3225, 0.6323], ["O", 0.5303, 0.5315, 0.9631], ["Si", 0.6808, 0.6053, 0.9438], ["O", 0.1615, 0.8474, 0.9629], ["O", 0.9208, 0.4626, 0.8767], ["Zr", 0.1133, 0.8526, 0.7255], ["O", 0.3407, 0.9797, 0.8531], ["Si", 0.3297, 0.1998, 0.9289], ["O", 0.3272, 0.2298, 0.8593], ["O", 0.66, 0.6849, 0.6794], ["O", 0.3764, 0.3514, 0.6943], ["O", 0.0145, 0.0089, 0.6338], ["O", 0.547, 0.2358, 0.8332], ["Zr", 0.1907, 0.26, 0.8343], ["O", 0.7502, 0.5023, 0.6725], ["O", 0.8478, 0.1827, 0.8761], ["Si", 0.0896, 0.1991, 0.764], ["O", 0.6074, 0.2131, 0.7803], ["O", 0.2109, 0.796, 0.9091], ["O", 0.2374, 0.8074, 0.7013], ["O", 0.1661, 0.8459, 0.6345], ["O", 0.4145, 0.7564, 0.7366], ["O", 0.4762, 0.2321, 0.7327], ["Si", 0.166, 0.9959, 0.7871], ["O", 0.5321, 0.5104, 0.6354], ["O", 0.9484, 0.1841, 0.746], ["Si", 0.8862, 0.0528, 0.8729], ["O", 0.483, 0.2208, 0.9176], ["O", 0.4895, 0.7895, 0.8443], ["O", 0.276, 0.1184, 0.8105], ["O", 0.6965, 0.1714, 0.7317], ["O", 0.8639, 0.1955, 0.9642], ["O", 0.2485, 0.0729, 0.7006], ["Si", 0.7907, 0.0919, 0.7305], ["O", 0.6439, 0.8408, 0.6334], ["Zr", 0.2614, 0.4182, 0.6725], ["Zr", 0.1629, 0.9988, 0.6586], ["Si", 0.009, 0.6834, 0.787], ["O", 0.7519, 0.2839, 0.9171], ["Zr", 0.3541, 0.8327, 0.8783], ["O", 0.3719, 0.6541, 0.9049], ["O", 0.23, 0.6374, 0.8496], ["O", 0.9624, 0.4941, 0.6353], ["O", 0.6767, 0.4906, 0.9205], ["O", 0.8166, 0.6537, 0.966], ["O", 0.8344, 0.6265, 0.7853], ["O", 0.0846, 0.8413, 0.8029], ["Si", 0.8124, 0.4118, 0.6551], ["O", 0.2705, 0.5823, 0.6925], ["O", 0.3386, 0.6758, 0.9642], ["O", 0.0239, 0.0927, 0.8521], ["Si", 0.8835, 0.3217, 0.8959], ["Si", 0.3495, 0.7463, 0.7045], ["O", 0.8997, 0.0069, 0.9059], ["Zr", 0.2666, 0.4581, 0.8924], ["Si", 0.1426, 0.8714, 0.9285], ["Si", 0.6839, 0.5903, 0.655], ["O", 0.7553, 0.927, 0.8543], ["O", 0.3326, 0.1989, 0.9643], ["Si", 0.3337, 0.2256, 0.7187], ["O", 0.7175, 0.9192, 0.7385], ["O", 0.8529, 0.1618, 0.6361], ["Si", 0.4979, 0.8367, 0.6469], ["O", 0.9577, 0.9712, 0.9613], ["O", 0.6579, 0.8583, 0.9667], ["O", 0.9746, 0.8088, 0.9198], ["O", 0.0608, 0.2652, 0.6802], ["O", 0.9904, 0.8949, 0.6905], ["O", 0.6621, 0.8491, 0.7987], ["O", 0.7315, 0.4387, 0.7427], ["Zr", 0.5276, 0.7266, 0.7678], ["O", 0.6058, 0.6023, 0.7542], ["O", 0.4883, 0.9843, 0.9634], ["Zr", 0.7958, 0.8384, 0.7049], ["Si", 0.6277, 0.2646, 0.747], ["O", 0.8167, 0.6816, 0.6321], ["Si", 0.0074, 0.3432, 0.9528], ["Zr", 0.4986, 0.8293, 0.9393], ["O", 0.3742, 0.6229, 0.7984], ["Si", 0.6437, 0.91, 0.8294], ["O", 0.21, 0.0401, 0.919], ["O", 0.6253, 0.0466, 0.8218], ["O", 0.3193, 0.1564, 0.6341], ["O", 0.3616, 0.6849, 0.6335], ["O", 0.9975, 0.4819, 0.9648], ["O", 0.136, 0.2977, 0.7931], ["Si", 0.3627, 0.6282, 0.8334], ["O", 0.0442, 0.0367, 0.776], ["O", 0.0645, 0.6946, 0.7537], ["O", 0.2016, 0.3624, 0.6315], ["O", 0.2257, 0.2469, 0.7415], ["Si", 0.6413, 0.3293, 0.9301], ["O", 0.3032, 0.3261, 0.9155], ["O", 0.6561, 0.3295, 0.965], ["Si", 0.3779, 0.1347, 0.8414], ["O", 0.8374, 0.3126, 0.6782], ["O", 0.4956, 0.9767, 0.6329], ["O", 0.8591, 0.7292, 0.7319]]}, "structure_after_r2scan": {"lattice_angstrom": [[9.228, 5.328, 0.0], [-9.228, 5.328, 0.0], [0.0, 0.0, 45.799]], "sites_fractional": [["Si", 0.9943, 0.4985, 0.5996], ["Si", 0.1674, 0.8332, 0.5989], ["Si", 0.0028, 0.001, 0.5985], ["Si", 0.1725, 0.3369, 0.5973], ["Si", 0.3365, 0.6666, 0.5978], ["Si", 0.3321, 0.1658, 0.5989], ["Si", 0.5057, 0.4997, 0.5988], ["Si", 0.6651, 0.8342, 0.5975], ["Si", 0.4998, 0.9975, 0.5976], ["Si", 0.6682, 0.3285, 0.5972], ["Si", 0.8324, 0.6698, 0.5969], ["Si", 0.8391, 0.1643, 0.6], ["C", 0.1656, 0.6639, 0.5864], ["C", 0.3343, 1.0, 0.5849], ["C", 0.1676, 0.1676, 0.5842], ["C", 0.34, 0.5025, 0.5844], ["C", 0.4996, 0.8329, 0.5831], ["C", 0.5012, 0.3313, 0.5854], ["C", 0.6658, 0.6679, 0.5842], ["C", 0.8348, 0.9988, 0.5853], ["C", 0.6701, 0.1629, 0.5851], ["C", 0.8317, 0.5006, 0.5843], ["C", 0.0015, 0.8334, 0.5846], ["C", 0.0008, 0.3343, 0.5859], ["Si", 0.1661, 0.6659, 0.544], ["Si", 0.3333, 1.0, 0.5436], ["Si", 0.1667, 0.1665, 0.5434], ["Si", 0.3354, 0.5009, 0.5433], ["Si", 0.4998, 0.8331, 0.5428], ["Si", 0.4997, 0.3329, 0.5436], ["Si", 0.6658, 0.6668, 0.5431], ["Si", 0.8336, 1.0, 0.5436], ["Si", 0.6675, 0.1655, 0.5436], ["Si", 0.8332, 0.5002, 0.5433], ["Si", 0.0004, 0.8335, 0.5434], ["Si", 0.9996, 0.3333, 0.5439], ["C", 0.1667, 0.5, 0.5298], ["C", 0.3333, 0.8333, 0.5298], ["C", 0.1667, 1.0, 0.5298], ["C", 0.3333, 0.3333, 0.5298], ["C", 0.5, 0.6667, 0.5298], ["C", 0.5, 0.1667, 0.5298], ["C", 0.6667, 0.5, 0.5298], ["C", 0.8333, 0.8333, 0.5298], ["C", 0.6667, 1.0, 0.5298], ["C", 0.8333, 0.3333, 0.5298], ["C", 0.0, 0.6667, 0.5298], ["C", 0.0, 0.1667, 0.5298], ["Si", 0.1667, 0.5, 0.4884], ["Si", 0.3333, 0.8333, 0.4884], ["Si", 0.1667, 1.0, 0.4884], ["Si", 0.3333, 0.3333, 0.4884], ["Si", 0.5, 0.6667, 0.4884], ["Si", 0.5, 0.1667, 0.4884], ["Si", 0.6667, 0.5, 0.4884], ["Si", 0.8333, 0.8333, 0.4884], ["Si", 0.6667, 1.0, 0.4884], ["Si", 0.8333, 0.3333, 0.4884], ["Si", 0.0, 0.6667, 0.4884], ["Si", 0.0, 0.1667, 0.4884], ["C", 0.1667, 0.6667, 0.4746], ["C", 0.3333, 0.0, 0.4746], ["C", 0.1667, 0.1667, 0.4746], ["C", 0.3333, 0.5, 0.4746], ["C", 0.5, 0.8333, 0.4746], ["C", 0.5, 0.3333, 0.4746], ["C", 0.6667, 0.6667, 0.4746], ["C", 0.8333, 0.0, 0.4746], ["C", 0.6667, 0.1667, 0.4746], ["C", 0.8333, 0.5, 0.4746], ["C", 0.0, 0.8333, 0.4746], ["C", 0.0, 0.3333, 0.4746], ["Si", 0.1667, 0.6667, 0.4334], ["Si", 0.3333, 0.0, 0.4334], ["Si", 0.1667, 0.1667, 0.4334], ["Si", 0.3333, 0.5, 0.4334], ["Si", 0.5, 0.8333, 0.4334], ["Si", 0.5, 0.3333, 0.4334], ["Si", 0.6667, 0.6667, 0.4334], ["Si", 0.8333, 0.0, 0.4334], ["Si", 0.6667, 0.1667, 0.4334], ["Si", 0.8333, 0.5, 0.4334], ["Si", 0.0, 0.8333, 0.4334], ["Si", 0.0, 0.3333, 0.4334], ["C", 1.0, 0.5, 0.4198], ["C", 0.1667, 0.8333, 0.4198], ["C", 0.0, 0.0, 0.4198], ["C", 0.1667, 0.3333, 0.4198], ["C", 0.3333, 0.6667, 0.4198], ["C", 0.3333, 0.1667, 0.4198], ["C", 0.5, 0.5, 0.4198], ["C", 0.6667, 0.8333, 0.4198], ["C", 0.5, 1.0, 0.4198], ["C", 0.6667, 0.3333, 0.4198], ["C", 0.8333, 0.6667, 0.4198], ["C", 0.8333, 0.1667, 0.4198], ["Si", 1.0, 0.5, 0.3785], ["Si", 0.1667, 0.8333, 0.3785], ["Si", 0.0, 0.0, 0.3785], ["Si", 0.1667, 0.3333, 0.3785], ["Si", 0.3333, 0.6667, 0.3785], ["Si", 0.3333, 0.1667, 0.3785], ["Si", 0.5, 0.5, 0.3785], ["Si", 0.6667, 0.8333, 0.3785], ["Si", 0.5, 1.0, 0.3785], ["Si", 0.6667, 0.3333, 0.3785], ["Si", 0.8333, 0.6667, 0.3785], ["Si", 0.8333, 0.1667, 0.3785], ["C", 0.1667, 0.6667, 0.3647], ["C", 0.3333, 0.0, 0.3647], ["C", 0.1667, 0.1667, 0.3647], ["C", 0.3333, 0.5, 0.3647], ["C", 0.5, 0.8333, 0.3647], ["C", 0.5, 0.3333, 0.3647], ["C", 0.6667, 0.6667, 0.3647], ["C", 0.8333, 0.0, 0.3647], ["C", 0.6667, 0.1667, 0.3647], ["C", 0.8333, 0.5, 0.3647], ["C", 0.0, 0.8333, 0.3647], ["C", 0.0, 0.3333, 0.3647], ["H", 0.1667, 0.6667, 0.3413], ["H", 0.3333, 0.0, 0.3413], ["H", 0.1667, 0.1667, 0.3413], ["H", 0.3333, 0.5, 0.3413], ["H", 0.5, 0.8333, 0.3413], ["H", 0.5, 0.3333, 0.3413], ["H", 0.6667, 0.6667, 0.3413], ["H", 0.8333, 0.0, 0.3413], ["H", 0.6667, 0.1667, 0.3413], ["H", 0.8333, 0.5, 0.3413], ["H", 0.0, 0.8333, 0.3413], ["H", 0.0, 0.3333, 0.3413], ["Si", 0.9993, 0.4993, 0.0009], ["Si", 0.1655, 0.8348, 0.9989], ["Si", 0.9894, 0.9917, 0.9974], ["Si", 0.1661, 0.3336, 0.0009], ["Si", 0.3322, 0.667, 0.9999], ["Si", 0.332, 0.17, 0.9994], ["Si", 0.5047, 0.5055, 0.9995], ["Si", 0.6626, 0.8369, 0.0015], ["Si", 0.4968, 0.9969, 0.9991], ["Si", 0.6644, 0.3307, 0.0005], ["Si", 0.8303, 0.6638, 0.0018], ["Si", 0.8357, 0.1689, 0.0003], ["C", 0.1651, 0.668, 0.013], ["C", 0.3321, 0.0022, 0.0126], ["C", 0.1606, 0.1621, 0.012], ["C", 0.3347, 0.4998, 0.0129], ["C", 0.4956, 0.8327, 0.015], ["C", 0.4996, 0.3354, 0.0133], ["C", 0.6667, 0.67, 0.0145], ["C", 0.8329, 0.0015, 0.0136], ["C", 0.6657, 0.1645, 0.0129], ["C", 0.8318, 0.4975, 0.014], ["C", 0.9983, 0.8324, 0.0129], ["C", 0.0006, 0.3344, 0.0151], ["Si", 0.1665, 0.6672, 0.0546], ["Si", 0.3332, 0.0003, 0.0543], ["Si", 0.1647, 0.1649, 0.0542], ["Si", 0.3341, 0.5001, 0.0546], ["Si", 0.4989, 0.8332, 0.0553], ["Si", 0.4998, 0.3338, 0.0547], ["Si", 0.6662, 0.6672, 0.0553], ["Si", 0.8338, 0.0006, 0.0548], ["Si", 0.6664, 0.1657, 0.0546], ["Si", 0.8332, 0.4992, 0.0551], ["Si", 1.0, 0.8337, 0.0546], ["Si", 1.0, 0.3334, 0.0555], ["C", 0.1667, 0.5, 0.0686], ["C", 0.3333, 0.8333, 0.0686], ["C", 0.1667, 1.0, 0.0686], ["C", 0.3333, 0.3333, 0.0686], ["C", 0.5, 0.6667, 0.0686], ["C", 0.5, 0.1667, 0.0686], ["C", 0.6667, 0.5, 0.0686], ["C", 0.8333, 0.8333, 0.0686], ["C", 0.6667, 1.0, 0.0686], ["C", 0.8333, 0.3333, 0.0686], ["C", 0.0, 0.6667, 0.0686], ["C", 0.0, 0.1667, 0.0686], ["Si", 0.1667, 0.5, 0.11], ["Si", 0.3333, 0.8333, 0.11], ["Si", 0.1667, 1.0, 0.11], ["Si", 0.3333, 0.3333, 0.11], ["Si", 0.5, 0.6667, 0.11], ["Si", 0.5, 0.1667, 0.11], ["Si", 0.6667, 0.5, 0.11], ["Si", 0.8333, 0.8333, 0.11], ["Si", 0.6667, 1.0, 0.11], ["Si", 0.8333, 0.3333, 0.11], ["Si", 0.0, 0.6667, 0.11], ["Si", 0.0, 0.1667, 0.11], ["C", 0.1667, 0.6667, 0.1237], ["C", 0.3333, 0.0, 0.1237], ["C", 0.1667, 0.1667, 0.1237], ["C", 0.3333, 0.5, 0.1237], ["C", 0.5, 0.8333, 0.1237], ["C", 0.5, 0.3333, 0.1237], ["C", 0.6667, 0.6667, 0.1237], ["C", 0.8333, 0.0, 0.1237], ["C", 0.6667, 0.1667, 0.1237], ["C", 0.8333, 0.5, 0.1237], ["C", 0.0, 0.8333, 0.1237], ["C", 0.0, 0.3333, 0.1237], ["Si", 0.1667, 0.6667, 0.1649], ["Si", 0.3333, 0.0, 0.1649], ["Si", 0.1667, 0.1667, 0.1649], ["Si", 0.3333, 0.5, 0.1649], ["Si", 0.5, 0.8333, 0.1649], ["Si", 0.5, 0.3333, 0.1649], ["Si", 0.6667, 0.6667, 0.1649], ["Si", 0.8333, 0.0, 0.1649], ["Si", 0.6667, 0.1667, 0.1649], ["Si", 0.8333, 0.5, 0.1649], ["Si", 0.0, 0.8333, 0.1649], ["Si", 0.0, 0.3333, 0.1649], ["C", 1.0, 0.5, 0.1786], ["C", 0.1667, 0.8333, 0.1786], ["C", 0.0, 0.0, 0.1786], ["C", 0.1667, 0.3333, 0.1786], ["C", 0.3333, 0.6667, 0.1786], ["C", 0.3333, 0.1667, 0.1786], ["C", 0.5, 0.5, 0.1786], ["C", 0.6667, 0.8333, 0.1786], ["C", 0.5, 1.0, 0.1786], ["C", 0.6667, 0.3333, 0.1786], ["C", 0.8333, 0.6667, 0.1786], ["C", 0.8333, 0.1667, 0.1786], ["Si", 1.0, 0.5, 0.2199], ["Si", 0.1667, 0.8333, 0.2199], ["Si", 0.0, 0.0, 0.2199], ["Si", 0.1667, 0.3333, 0.2199], ["Si", 0.3333, 0.6667, 0.2199], ["Si", 0.3333, 0.1667, 0.2199], ["Si", 0.5, 0.5, 0.2199], ["Si", 0.6667, 0.8333, 0.2199], ["Si", 0.5, 1.0, 0.2199], ["Si", 0.6667, 0.3333, 0.2199], ["Si", 0.8333, 0.6667, 0.2199], ["Si", 0.8333, 0.1667, 0.2199], ["C", 0.1667, 0.6667, 0.2337], ["C", 0.3333, 0.0, 0.2337], ["C", 0.1667, 0.1667, 0.2337], ["C", 0.3333, 0.5, 0.2337], ["C", 0.5, 0.8333, 0.2337], ["C", 0.5, 0.3333, 0.2337], ["C", 0.6667, 0.6667, 0.2337], ["C", 0.8333, 0.0, 0.2337], ["C", 0.6667, 0.1667, 0.2337], ["C", 0.8333, 0.5, 0.2337], ["C", 0.0, 0.8333, 0.2337], ["C", 0.0, 0.3333, 0.2337], ["H", 0.1667, 0.6667, 0.257], ["H", 0.3333, 0.0, 0.257], ["H", 0.1667, 0.1667, 0.257], ["H", 0.3333, 0.5, 0.257], ["H", 0.5, 0.8333, 0.257], ["H", 0.5, 0.3333, 0.257], ["H", 0.6667, 0.6667, 0.257], ["H", 0.8333, 0.0, 0.257], ["H", 0.6667, 0.1667, 0.257], ["H", 0.8333, 0.5, 0.257], ["H", 0.0, 0.8333, 0.257], ["H", 0.0, 0.3333, 0.257], ["O", 0.032, 0.3527, 0.9169], ["Si", 0.6569, 0.1797, 0.8126], ["Si", 0.755, 0.575, 0.752], ["O", 0.1513, 0.3395, 0.965], ["Zr", 0.007, 0.431, 0.837], ["O", 0.8212, 0.0586, 0.6941], ["Si", 0.8919, 0.8806, 0.93], ["O", 0.4953, 0.8349, 0.6818], ["O", 0.8246, 0.2792, 0.8196], ["O", 0.1112, 0.3404, 0.8589], ["O", 0.3724, 0.4713, 0.8487], ["O", 0.0412, 0.556, 0.8037], ["O", 0.7213, 0.7473, 0.9262], ["Si", 0.9023, 0.1982, 0.6703], ["O", 0.2345, 0.964, 0.7562], ["O", 0.5236, 0.9194, 0.9006], ["O", 0.6801, 0.3173, 0.6326], ["O", 0.5317, 0.5271, 0.9633], ["Si", 0.6818, 0.5996, 0.9441], ["O", 0.1635, 0.8393, 0.9634], ["O", 0.9294, 0.4492, 0.8745], ["Zr", 0.1144, 0.832, 0.724], ["O", 0.3357, 0.9486, 0.8518], ["Si", 0.3344, 0.1866, 0.9291], ["O", 0.3294, 0.2013, 0.8591], ["O", 0.6563, 0.6721, 0.6799], ["O", 0.3767, 0.33, 0.6944], ["O", 0.0131, 0.0042, 0.6341], ["O", 0.5485, 0.2034, 0.8335], ["Zr", 0.1974, 0.2397, 0.8348], ["O", 0.7511, 0.4953, 0.6726], ["O", 0.8499, 0.1689, 0.8771], ["Si", 0.0931, 0.1813, 0.7646], ["O", 0.6175, 0.2105, 0.7803], ["O", 0.2156, 0.7814, 0.91], ["O", 0.239, 0.7839, 0.701], ["O", 0.1667, 0.8424, 0.6346], ["O", 0.4253, 0.7533, 0.7371], ["O", 0.477, 0.2117, 0.7331], ["Si", 0.1636, 0.9721, 0.7866], ["O", 0.5296, 0.5026, 0.6357], ["O", 0.9542, 0.1711, 0.7467], ["Si", 0.8895, 0.0404, 0.8727], ["O", 0.4893, 0.2105, 0.9183], ["O", 0.4941, 0.7655, 0.8439], ["O", 0.2776, 0.093, 0.8099], ["O", 0.7001, 0.1545, 0.7322], ["O", 0.8657, 0.1926, 0.9644], ["O", 0.2507, 0.053, 0.7008], ["Si", 0.7985, 0.0801, 0.7303], ["O", 0.6449, 0.8372, 0.6336], ["Zr", 0.2716, 0.4061, 0.6719], ["Zr", 0.1641, 0.9952, 0.658], ["Si", 0.0065, 0.6606, 0.7855], ["O", 0.7609, 0.2851, 0.917], ["Zr", 0.3512, 0.8063, 0.8779], ["O", 0.3681, 0.6359, 0.9047], ["O", 0.233, 0.6133, 0.8478], ["O", 0.963, 0.4905, 0.6354], ["O", 0.6773, 0.4842, 0.9208], ["O", 0.8166, 0.6487, 0.9664], ["O", 0.8326, 0.6052, 0.7835], ["O", 0.0823, 0.8168, 0.8022], ["Si", 0.8137, 0.4052, 0.6551], ["O", 0.2933, 0.5704, 0.6938], ["O", 0.3377, 0.6718, 0.9646], ["O", 0.0263, 0.0751, 0.8521], ["Si", 0.8881, 0.3125, 0.8954], ["Si", 0.3602, 0.7356, 0.7046], ["O", 0.9079, 0.9973, 0.9056], ["Zr", 0.2664, 0.44, 0.8924], ["Si", 0.1464, 0.8585, 0.9288], ["Si", 0.6829, 0.5812, 0.6549], ["O", 0.7565, 0.9181, 0.8541], ["O", 0.3334, 0.19, 0.9643], ["Si", 0.335, 0.2049, 0.7189], ["O", 0.7277, 0.9077, 0.7382], ["O", 0.8562, 0.1589, 0.6362], ["Si", 0.4997, 0.8342, 0.6468], ["O", 0.9594, 0.965, 0.9614], ["O", 0.6549, 0.85, 0.9666], ["O", 0.9786, 0.7981, 0.9204], ["O", 0.0669, 0.261, 0.6805], ["O", 0.9931, 0.8831, 0.6898], ["O", 0.6713, 0.8188, 0.7989], ["O", 0.7351, 0.4225, 0.7401], ["Zr", 0.5346, 0.7097, 0.7671], ["O", 0.6055, 0.5813, 0.7527], ["O", 0.4905, 0.9819, 0.9637], ["Zr", 0.7998, 0.8281, 0.7038], ["Si", 0.6322, 0.2501, 0.7463], ["O", 0.8154, 0.6759, 0.6325], ["Si", 0.0089, 0.3399, 0.9529], ["Zr", 0.4956, 0.8251, 0.9401], ["O", 0.3813, 0.6018, 0.7974], ["Si", 0.6459, 0.8864, 0.8281], ["O", 0.2171, 0.0269, 0.919], ["O", 0.6174, 0.013, 0.8166], ["O", 0.3194, 0.157, 0.6345], ["O", 0.3612, 0.6842, 0.6338], ["O", 0.9992, 0.4786, 0.9649], ["O", 0.1392, 0.2795, 0.7939], ["Si", 0.368, 0.6056, 0.8323], ["O", 0.0445, 0.0186, 0.7768], ["O", 0.0647, 0.6751, 0.7525], ["O", 0.1999, 0.3601, 0.6317], ["O", 0.2291, 0.2261, 0.7423], ["Si", 0.6466, 0.3246, 0.9304], ["O", 0.3056, 0.3102, 0.9152], ["O", 0.6604, 0.3257, 0.9652], ["Si", 0.3776, 0.1056, 0.8405], ["O", 0.8411, 0.3071, 0.6783], ["O", 0.4973, 0.975, 0.6334], ["O", 0.8601, 0.7138, 0.7304]]}, "definitions": "The barrier for holes is the channel's valence edge less the insulator's, and that for electrons is the insulator's conduction edge less the channel's. By our own rule, the glass's valence edge passes over one filled level for every 20 anions, which in oxides usually puts it 0.2 to 0.7 eV under the highest, and with nitrogen can put it further. Its conduction edge passes over up to as many empty levels that are spread over fewer than ten atoms.", "run_times": ["r²SCAN and HSE06 on the channel's crystal (8 atoms): 8 s on 16 vCPUs (Intel Xeon).", "melt, quench and vibrations of the glass with PET-MAD, 6 runs (111 atoms): 1,100 to 2,789 s each on 4 vCPUs (AMD EPYC, Intel Xeon).", "r²SCAN relaxation of the glass in the DFT code, 6 runs (111 atoms): 137 to 367 s each on 16 vCPUs (AMD EPYC, Intel Xeon).", "levels of the glass in the DFT code, once with HSE06 and twice with dielectric-dependent PBE0, 6 runs (111 atoms): 236 to 490 s each on 16 vCPUs (AMD EPYC, Intel Xeon).", "melt and quench of the insulator on the channel with PET-MAD, 10 runs (282 atoms): 1,177 to 1,919 s each on 16 vCPUs (AMD EPYC).", "r²SCAN relaxation of the stack in the DFT code, 10 runs (378 atoms): 155 to 318 s each on 16 vCPUs (AMD EPYC, Intel Xeon)."]}